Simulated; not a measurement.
{"formula": "CaLa2Ag6", "space_group": "P6/mmm", "property": "electric field gradients and quadrupole couplings", "method": {"name": "r²SCAN", "program": "dft", "known_error": "In our tests on 74 crystals, 83 quadrupole couplings of various elements lay typically 10% from the measured ones, and within 25% four times in five, though small ones can be far off."}, "notes": ["The gradients are for atoms at rest. Vzz is the tensor's principal value of largest size. A coupling is the size of eQVzz/h, for the isotope's tabulated quadrupole moment Q (Stone, IAEA, INDC(NDS)-0833, 2021)."], "caution": "Some of these results are doubtful; see the notes after them.", "values": {"sites": {"Ca": {"Vzz_1e21_V_per_m2": 0.45, "asymmetry": 0.0, "isotope": "43Ca", "quadrupole_coupling_size_MHz": 0.445, "highest_NQR_line_MHz": 0.095}, "La": {"Vzz_1e21_V_per_m2": 4.5, "asymmetry": 0.0, "Vzz_axis": "along c (towards a neighbouring La)", "isotope": "139La", "quadrupole_coupling_size_MHz": 22.4, "highest_NQR_line_MHz": 4.81}, "Ag": {"Vzz_1e21_V_per_m2": 9.86, "asymmetry": 0.17}}}, "structure": {"cell": {"a": 8.269, "c": 3.706}, "sites": [["Ca", "1a", 0, 0, 0], ["La", "2c", "1/3", "2/3", 0], ["Ag", "6k", 0.3315, 0, 0.5]], "relaxed_in": "r²SCAN", "starting_structure": "a calculated one from the Alexandria database"}, "ground_state": {"method": "r²SCAN", "program": "dft", "energy_above_hull_meV_per_atom": 23, "magnetic_order": "none"}, "notes_on_the_results": {"notes": ["At Ca and Ag, a coarser mesh of k-points may change the gradient by up to a quarter, or by 0.04 × 10²¹ V/m² where it is small."]}, "run_times": {"this_property": ["r²SCAN single point with electric field gradients (9 atoms, 2,200 k-points): 19 s on 16 vCPUs (AMD EPYC).", "r²SCAN single point with electric field gradients (9 atoms, 1,088 k-points): 32 s on 4 vCPUs (AMD EPYC).", "Together these used 7.2 vCPU-minutes."]}}